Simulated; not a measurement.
{"formula": "Pd2Au4Bi3", "space_group": "C2/m", "property": "relaxed structure and formation energy", "method": {"name": "r²SCAN", "program": "dft", "known_error": "On compounds other than oxides and halides in our tests, it missed measured formation enthalpies by 0.06 eV per atom and volumes by 1.6% on average. Its competing phases and elements may have used any of our builds. Put on one zero, their energies agreed within 0.13 meV per atom in nine of ten, but about one magnetic run in fifty ended in another state."}, "notes": ["DFT took every step of the relaxation. No distortion of lower symmetry was looked for, except any that an order of spins or orbitals brings, so the crystal may be unstable against one.", "The values with spin–orbit coupling rest on a further run, with no atom moved. All the others leave it out. In our tests on four compounds of Pb, formation energies lay 0.12 eV per atom below measured enthalpies on average without the coupling, and 0.03 below with it.", "The hull is built from a list of measured and predicted phases of these elements, in the same method. Most of those were relaxed by a learned potential and then loosely by DFT, which in a few left the potential's cell as it was.", "In our tests the cohesive energies of 22 transition metals missed by 0.4 eV per atom on average, and a compound carries its elements' errors in proportion.", "Without spin–orbit coupling, which lowers free atoms of Tl, Pb, Bi and Po, the cohesive energy is too high.", "The states at the Fermi level are averaged over about 0.1 eV.", "A label such as Au1 counts that element's sites, in the structure's order.", "The formation energy is relative to fcc Pd (ferromagnetic in r²SCAN, unlike the real metal; the moments lower that metal by about 10 meV per Pd atom), fcc Au and rhombohedral Bi.", "Our list of phases has no other structure of this formula, so none was compared."], "caution": "Some of these results are doubtful; see the notes after them.", "values": {"formation_energy_eV_per_atom": -0.012, "energy_above_hull_meV_per_atom": 134, "cohesive_energy_eV_per_atom": 3.21, "band_gap_eV": 0.0, "states_at_fermi_level_per_eV_per_atom": 0.34, "unenhanced_sommerfeld_coefficient_mJ_per_K2_per_mol_of_atoms": 0.81, "density_g_per_cm3": 14.55, "volume_Å3_per_atom": 20.64, "magnetic_order": "none", "formation_energy_with_spin_orbit_eV_per_atom": 0.056, "band_gap_with_spin_orbit_eV": 0.0, "states_at_fermi_level_with_spin_orbit_per_eV_per_atom": 0.36, "dimensions_of_bonding": 3, "is_polar": false, "nearest_neighbours_Å": {"Au–Bi": 2.87, "Pd–Bi": 2.89}, "neighbours": {"Pd": "5 Bi (1 at 2.89, 2 at 2.97 and 2 at 3.04 Å) and 5 Au (1 at 2.94, 2 at 3.01 and 2 at 3.03 Å)", "Au1": "5 Bi (1 at 2.87, 2 at 2.98 and 2 at 3.05 Å), 3 Pd (1 at 2.94 and 2 at 3.01 Å) and 2 Au at 3.02 Å", "Au2": "5 Bi (1 at 2.92, 2 at 3.09 and 2 at 3.13 Å), 3 Au (1 at 2.94 and 2 at 3.01 Å) and 2 Pd at 3.03 Å", "Bi1": "6 Au (2 at 2.87 and 4 at 3.05 Å) and 4 Pd at 3.04 Å", "Bi2": "3 Pd (1 at 2.89 and 2 at 2.97 Å) and 7 Au at 2.92 to 3.13 Å"}, "shortest_distances_of_other_pairs_Å": {"Bi–Bi": 3.69, "Pd–Pd": 3.75}, "lowest_mixture_of_other_formulas": [{"formula": "PdAuBi2", "space_group": "P-3m1", "share_of_atoms": 0.444, "formation_energy_eV_per_atom": -0.18, "structure_is_from": "OQMD"}, {"formula": "Au", "share_of_atoms": 0.333}, {"formula": "PdBi", "space_group": "P6_3/mmc", "share_of_atoms": 0.222, "formation_energy_eV_per_atom": -0.298, "structure_is_from": "the Materials Project"}], "energy_above_that_mixture_meV_per_atom": 134}, "structure": {"cell": {"a": 9.479, "b": 3.745, "c": 11.376, "beta": 113.11}, "sites": [["Pd", "4i", 0.3344, 0, 0.7773], ["Au", "4i", 0.3288, 0, 0.1107], ["Au", "4i", 0.3313, 0, 0.4436], ["Bi", "2a", 0, 0, 0], ["Bi", "4i", 0.0034, 0, 0.6768]], "relaxed_in": "r²SCAN", "before_relaxation": {"source": "a calculated one from the Alexandria database", "space_group": "C2/m", "cell": {"a": 9.65, "b": 3.729, "c": 11.405, "beta": 112.31}, "sites": [["Pd", "4i", 0.3364, 0, 0.7777], ["Au", "4i", 0.3268, 0, 0.1104], ["Au", "4i", 0.3297, 0, 0.4439], ["Bi", "2a", 0, 0, 0], ["Bi", "4i", 0.0053, 0, 0.6765]]}}, "notes_on_the_results": {"notes": ["Started from a learned potential's guess instead, DFT relaxes the crystal into another form, which isn't clearly lower.", "No lower state came from starting with parallel or opposed spins."]}, "run_times": {"relaxation_and_ground_state": ["The learned potential PET-MAD, first guess at the structure, which DFT may not use (9 atoms): 13 s on 4 vCPUs (Intel Xeon).", "r²SCAN single point, 7 runs (9 atoms): from 10 s (200 k-points, light settings) to 13 s (192 k-points, light settings) on 4 vCPUs (Intel Xeon), summing to 81 s.", "r²SCAN single point, 18 runs: from 6 s (9 atoms, 180 k-points, spin-polarised, light settings) to 38 s (18 atoms, 100 k-points, spin-polarised, light settings) on 16 vCPUs, summing to 5.3 min.", "r²SCAN relaxation, 5 runs (9 atoms): from 7 s (108 k-points, 4 steps) to 55 s (540 k-points, 11 steps) on 16 vCPUs (Intel Xeon), summing to 2.5 min.", "r²SCAN single point with band energies (9 atoms, 288 k-points, bands at 314 k-points): 30 s on 16 vCPUs (Intel Xeon).", "r²SCAN single point with density of states (9 atoms, 120 k-points, 960-point k-mesh for the density of states): 18 s on 16 vCPUs (Intel Xeon).", "r²SCAN+SOC single point with density of states (9 atoms, 120 k-points, 960-point k-mesh for the density of states): 55 s on 16 vCPUs (Intel Xeon).", "Together these used 2.6 vCPU-hours."]}}